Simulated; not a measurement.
{"formula": "Sr2Ga3Si", "space_group": "P-6m2", "property": "electric field gradients and quadrupole couplings", "method": {"name": "r²SCAN", "program": "dft", "known_error": "In our tests on 74 crystals, 83 quadrupole couplings of various elements lay typically 10% from the measured ones, and within 25% four times in five, though small ones can be far off."}, "notes": ["The gradients are for atoms at rest. Vzz is the tensor's principal value of largest size. A coupling is the size of eQVzz/h, for the isotope's tabulated quadrupole moment Q (Stone, IAEA, INDC(NDS)-0833, 2021). A site's number counts its element's sites in the structure's order."], "caution": "Some of these results are doubtful; see the notes after them.", "structure": {"cell": {"a": 4.247, "c": 9.52}, "sites": [["Sr", "2g", 0, 0, 0.2458], ["Ga", "1c", "1/3", "2/3", 0], ["Ga", "1d", "1/3", "2/3", 0.5], ["Ga", "1e", "2/3", "1/3", 0], ["Si", "1f", "2/3", "1/3", 0.5]], "relaxed_in": "r²SCAN", "starting_structure": "a calculated one, made by putting other elements into a structure from the Materials Project or the Crystallography Open Database and relaxing it with the learned potential PET-OMat"}, "values": {"sites": {"Sr": {"Vzz_1e21_V_per_m2": 0.49, "asymmetry": 0.0, "isotope": "87Sr", "quadrupole_coupling_size_MHz": 3.64, "highest_NQR_line_MHz": 0.606}, "Ga1": {"Vzz_1e21_V_per_m2": 4.76, "asymmetry": 0.0, "Vzz_axis": "along c", "isotope": "69Ga", "quadrupole_coupling_size_MHz": 19.7, "highest_NQR_line_MHz": 9.85}, "Ga2": {"Vzz_1e21_V_per_m2": -0.35, "asymmetry": 0.0, "Vzz_axis": "along c", "isotope": "69Ga", "quadrupole_coupling_size_MHz": 1.43, "highest_NQR_line_MHz": 0.717}, "Ga3": {"Vzz_1e21_V_per_m2": 4.41, "asymmetry": 0.0, "Vzz_axis": "along c", "isotope": "69Ga", "quadrupole_coupling_size_MHz": 18.2, "highest_NQR_line_MHz": 9.12}, "Si": {"Vzz_1e21_V_per_m2": -2.01, "asymmetry": 0.0}}}, "ground_state": {"method": "r²SCAN", "program": "dft", "energy_above_hull_meV_per_atom": 33, "magnetic_order": "none"}, "notes_on_the_results": {"notes": ["At Ga2, a coarser mesh of k-points changes the gradient by 9%.", "By Löwdin's projections, Ga1's p orbital along the axis of Vzz holds 0.81 electrons, and the two across it 0.77 each on average; Ga2's p orbital along the axis of Vzz holds 0.90 electrons, and the two across it 0.72 each on average; Ga3's p orbital along the axis of Vzz holds 0.81 electrons, and the two across it 0.76 each on average. These counts move charge from anions to cations, so they compare only between sites with like neighbours, and to about 0.03 electron. In our tests an imbalance of under 0.2 electron followed the gradient poorly.", "At Sr and Si, a coarser mesh of k-points may change the gradient by up to a quarter, or by 0.04 × 10²¹ V/m² where it is small.", "The remaining notes are on the crystal's structure and ground state.", "The crystal lies 33 meV per atom above another structure of this formula, one from OQMD in space group Fmmm."]}, "run_times": {"this_property": ["r²SCAN single point with electric field gradients (6 atoms, 3,249 k-points): 13 s on 16 vCPUs (AMD EPYC).", "r²SCAN single point with electric field gradients (6 atoms, 1,575 k-points): 19 s on 4 vCPUs (AMD EPYC).", "r²SCAN single point (6 atoms, 864 k-points): 19 s on 4 vCPUs (AMD EPYC).", "Together these used 6.0 vCPU-minutes."]}}